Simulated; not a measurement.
{"step": "Ti(NH2)Cl* → Ti(NH2)* + Cl*", "face": "TiN(100)", "about": "Part of a network of reactions for the thermal atomic layer deposition of TiN on itself. The slab was cut from the crystal at rev-vdW-DF2's lattice (a = 4.230 Å), and is 6.4 Å thick, with its lowest 50% of atoms held and N and Ti outermost. In rev-vdW-DF2 it had the lowest surface energy of 6 endings with the film's own formula, of 6 low-index faces that aren't polar, each in its smallest cell. In rev-vdW-DF2's tests of this slab with Cl, CO and an adatom, a finer k-mesh than the energies' moved an energy of adsorption by up to 0.03 eV (1.4%), a wider cell (where the site was the same) by 0.010 eV (0.5%), and more held layers by 0.12 eV (6.2%), where the percentages are of those energies' mean size. Its low work function can bring the program's warning of density in the vacuum, but 7.5 Å more vacuum moved the energies of NH₃, NH₂ and Br by under 0.001 eV (0.1% of their binding). Vibrations are taken on a rigid slab, so by the reduced mass the stretch of a bond to one of its N, other than H's, can be a quarter or more too low.", "method": "Plane-wave PAW DFT in our DFT code. rev-vdW-DF2 made the structures and vibrations, from starts that learned potentials proposed, and r²SCAN+rVV10, optB88-vdW and RPBE are single points on those structures. optB88-vdW is close kin to rev-vdW-DF2, so their agreement shows little, and RPBE has no dispersion, so it binds large fragments too weakly. A star marks what is adsorbed. Each fragment is alone in its cell on a clean face, where a film that grows is crowded and rough. Energies are electronic, with no zero-point energy unless they say so. The slab is Ti48N48, with its lowest 48 atoms held, in a cell of 1.07 nm² by 22.5 Å, with a dipole correction. Its k-mesh is 2×2 shifted for structures and 3×3 for energies, which are extrapolated from a Gaussian smearing of 0.2 eV. Each energy had a search for lower electronic states. rev-vdW-DF2's also tested for a magnet, and the other methods have spin only where it found one. Wavenumbers are with the slab held still, so by the reduced mass the stretch of a bond to one of its atoms is too low, by up to about half where that atom is much the lighter. Reactants and products are each at their lowest found, and apart, from runs that aren't among those timed here. Atoms count as bonded within 1.22 times the sum of their covalent radii plus 0.1 Å, and hollows of different stacking aren't told apart.", "search": "The learned potential PET-MAD began 18 scans and 40 guesses with the bonds half made, and refined the lowest, which it also tried at 24 other places. Another learned potential climbed from 32 copies of the lowest tops. DFT tried 3 of the lowest paths, and a lower one may exist. Moves between sites and conformers are taken to be faster than the step. One calculator jumped between all these structures, which is the likely cause of any warning on its trajectory's energy.", "known_errors": ["Against 15 barriers of small molecules on Ru, Rh, Ir and NiAl, derived from measurements (three are those of functionals that match molecular beams, one of them RPBE), the mean absolute error was 0.41 eV (46% of the mean size) in rev-vdW-DF2, 0.50 (55%) in r²SCAN+rVV10, 0.35 (39%) in optB88-vdW and 0.16 (18%) in RPBE. On average rev-vdW-DF2 put the 7 from the gas 0.56 eV (77%) too low, the 5 splittings on the surface 0.29 eV (31%) too low and the 3 recombinations 0.28 eV (22%) too high. In rev-vdW-DF2, 29 differences between them of over 0.2 eV (0.87 on average) were 58% off, and 86% had the right sign. So rev-vdW-DF2 missed our pass mark (0.2 eV and 25%, with differences under 50% off and 85% right in sign). RPBE met it. Trends between faces are barely tested. No measured case had a halogen, a precursor or a large ligand, or was on Mo or a silicide.", "In all 26 whole reactions that were checked against tabulated enthalpies (of metal halides, carbonyls and RuO₄), all four methods put the way from the gaseous precursor to the film too far uphill, by a mean 1.6 to 1.9 eV a molecule (47% to 57% of the mean size). Their spread doesn't show this error, and how it's shared among the steps is unknown.", "A random 162 steps were searched again on PET-MAD alone, about three times as hard and from another seed. In rev-vdW-DF2 its top was over 0.1 eV lower (about 14% of a typical barrier) in 24, and that much higher in 11. Only 10 of the lower ones were converged saddles that lead to the products, and those were at most 0.5 eV lower.", "As a test of the program alone, VASP made r²SCAN+rVV10 single points on the same structures for 1099 steps of smaller fragments without spin. Its barriers differed from our DFT code's by a mean 0.004 eV (0.6% of their mean size), and by at most 0.03."], "outcome": "The top is a saddle that was converged on DFT's forces, with a negative curvature along its mode. DFT relaxations from its two sides gave the structures before and after it. Those could stop at 0.05 eV/Å, so either may be a shelf and no true minimum.", "top_above_the_reactants_eV": {"rev-vdW-DF2": 1.62, "r²SCAN+rVV10": 1.72, "optB88-vdW": 1.6, "RPBE": 1.59, "range": "0.13 eV, 8% of their mean size (0.12 eV without RPBE)"}, "reaction_energy_eV": {"rev-vdW-DF2": 1.62, "r²SCAN+rVV10": 1.51, "optB88-vdW": 1.58, "RPBE": 1.49, "range": "0.13 eV, 8% of their mean size (0.11 eV without RPBE)", "signs": "agree"}, "rates": {"about": "By transition-state theory, at kT/h over the highest in free energy of the top and the two sides, with no tunnelling, diffusion or count of equivalent paths. Where two fragments meet, a constant is per site, and is to be multiplied by both coverages. The adsorbate's atoms vibrate harmonically on a rigid slab, with imaginary modes and those under 50 cm⁻¹ raised to that, which understates the entropy of what is loosely bound.", "°C": [200, 300, 400], "forward": {"rev-vdW-DF2_zero_point_change_to_the_top_eV": -0.02, "rev-vdW-DF2_prefactor_over_the_top_at_300_°C_per_s": "4.5e+12", "log10_rate_constant_per_s": {"rev-vdW-DF2": [-4.4, -1.4, 0.7], "r²SCAN+rVV10": [-5.5, -2.3, -0.1], "optB88-vdW": [-4.2, -1.2, 0.9], "RPBE": [-4.1, -1.2, 0.9], "range": [1.4, 1.1, 1.0], "range_without_RPBE": [1.3, 1.1, 1.0]}}, "backward": {"rev-vdW-DF2_zero_point_change_to_the_top_eV": 0.0, "rev-vdW-DF2_prefactor_over_the_top_at_300_°C_per_s": "2.0e+12", "log10_rate_constant_per_s": {"rev-vdW-DF2": [12.3, 12.3, 12.3], "r²SCAN+rVV10": [10.1, 10.5, 10.7], "optB88-vdW": [12.1, 12.2, 12.2], "RPBE": [11.2, 11.4, 11.6], "range": [2.2, 1.8, 1.6], "range_without_RPBE": [2.2, 1.8, 1.6]}}}, "in_rev-vdW-DF2": {"apart": {"Ti(NH2)Cl*": "Ti to 1 N and 4 Ti; Cl to 1 Ti; N to 1 Ti", "Ti(NH2)*": "Ti to 1 N and 4 Ti; N to 1 Ti", "Cl*": "Cl to 1 Ti"}, "along_the_path": {"before": {"eV_against_the_top_on_the_structures_mesh": -1.63, "parting_Ti1–Cl2_Å": 2.32, "bonded": "Ti to 1 N and 4 Ti; Cl to 1 Ti; N to 1 Ti"}, "top": {"eV_against_the_top_on_the_structures_mesh": 0.0, "parting_Ti1–Cl2_Å": 3.85, "bonded": "Ti to 1 N and 4 Ti; Cl to 1 Ti; N to 1 Ti"}, "after": {"eV_against_the_top_on_the_structures_mesh": -0.07, "parting_Ti1–Cl2_Å": 4.76, "bonded": "Ti to 1 N and 4 Ti; Cl to 1 Ti; N to 1 Ti"}}, "at_the_top": {"bonds_to_the_slab_Å": {"Ti1–N(s)": [1.88], "Ti1–Ti(s)": [2.82, 2.93, 2.95, 3.07], "Cl2–Ti(s)": [2.53], "N3–Ti(s)": [2.21]}, "own_bonds_Å": {"Ti1–N3": 2.0, "N3–H4": 1.03, "N3–H5": 1.03}, "bader_charge_e": -0.32, "bader_charges_e": {"Ti1": 1.0, "Cl2": -0.74, "N3": -1.29, "H4": 0.35, "H5": 0.36}, "work_function_eV": {"clean": 3.17, "with_it": 3.56}, "d_band_centre_of_the_bonded_atoms_when_clean_eV": 0.79, "largest_move_of_a_slab_atom_Å": 0.15, "wavenumbers_cm-1": "61i 81 99 124 141 197 301 333 454 529 572 589 1440 3328 3418", "structure_Å": "Ti1 0.00 0.00 1.87; Cl2 -2.06 3.20 2.40; N3 0.52 -1.91 2.18; H4 -0.19 -2.52 2.59; H5 1.43 -2.11 2.61; Ti(s) 0.62 -2.15 -0.02; Ti(s) -0.26 2.16 -0.12; Ti(s) 2.33 0.44 -0.08; Ti(s) -1.97 -0.45 -0.09; N(s) 0.17 0.01 0.00; Ti(s) -2.71 3.71 0.00"}}, "run_times": ["a search for a fragment's poses with the learned potential PET-MAD (101 atoms): 298 s on 16 vCPUs (Intel Xeon).", "a search for a step's saddles with the learned potential PET-MAD (101 atoms): 920 s on 16 vCPUs (Intel Xeon).", "rev-vdW-DF2 search for a saddle and its ends in our DFT code, with the learned potential PET-MAD choosing the steps (101 atoms): 638 s on 16 vCPUs (AMD EPYC).", "rev-vdW-DF2 relaxation of a slab in our DFT code (96 atoms): 72 s on 16 vCPUs (Intel Xeon).", "rev-vdW-DF2 single point on a slab in our DFT code, with a search for lower electronic states, 3 runs (96 to 101 atoms): 50 to 388 s each on 16 vCPUs (AMD EPYC, Intel Xeon).", "r²SCAN+rVV10 single point on a slab in our DFT code, with a search for lower electronic states, 2 runs (96 to 101 atoms): 128 to 131 s each on 16 vCPUs (AMD EPYC).", "optB88-vdW single point on a slab in our DFT code, with a search for lower electronic states, 2 runs (96 to 101 atoms): 105 to 135 s each on 16 vCPUs (Intel Xeon).", "RPBE single point on a slab in our DFT code, with a search for lower electronic states, 2 runs (96 to 101 atoms): 40 to 47 s each on 16 vCPUs (AMD EPYC, Intel Xeon).", "searches for saddles and their ends with a learned potential, and not DFT (101 atoms): 7 s on one shared H100.", "rev-vdW-DF2 force constants of an adsorbate by finite differences in our DFT code (101 atoms): 582 s on 16 vCPUs (AMD EPYC)."]}